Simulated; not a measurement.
{"formula": "C10H8N4O3S", "space_group": "P2_1", "property": "spin–orbit splittings at the band edges", "method": {"name": "r²SCAN with spin–orbit coupling", "program": "dft", "known_error": "In our tests on 11 semiconductors with no atom heavier than tellurium, r²SCAN's split-off energies were typically 5% under the measured ones (in Carrier and Wei, arXiv:cond-mat/0403409), while its gaps are usually too narrow, and its spin splittings have had only one test against measurement (Sakano et al., arXiv:1205.3005)."}, "notes": ["The bands, and so the gap, were made self-consistent with spin–orbit coupling, with no atom moved.", "Coordinates of k are in the reciprocal axes of the conventional cell.", "The remaining notes are on the crystal's structure and ground state.", "In a crystal of molecules, the gap in r²SCAN+rVV10 was typically 35 to 45% narrower than by G₀W₀ in our tests."], "structure": {"cell": {"a": 9.493, "b": 4.816, "c": 11.905, "beta": 105.6}, "sites": [["C", "2a", 0.0785, 0, 0.1655], ["C", "2a", 0.1024, 0.3168, 0.7998], ["C", "2a", 0.1376, 0.3829, 0.443], ["C", "2a", 0.1549, 0.2932, 0.3366], ["C", "2a", 0.2311, 0.586, 0.5032], ["C", "2a", 0.2659, 0.3981, 0.2907], ["C", "2a", 0.2855, 0.2969, 0.1793], ["C", "2a", 0.3403, 0.6982, 0.4581], ["C", "2a", 0.3586, 0.6037, 0.3531], ["C", "2a", 0.404, 0.3718, 0.8686], ["H", "2a", 0.0528, 0.2955, 0.4775], ["H", "2a", 0.1977, 0.0254, 0.0447], ["H", "2a", 0.2182, 0.6595, 0.5857], ["H", "2a", 0.3949, 0.4562, 0.9511], ["H", "2a", 0.3899, 0.5328, 0.8023], ["H", "2a", 0.4113, 0.8585, 0.5064], ["H", "2a", 0.445, 0.6821, 0.318], ["H", "2a", 0.5065, 0.2593, 0.8792], ["O", "2a", 0.2649, 0.9287, 0.9129], ["O", "2a", 0.2727, 0.0188, 0.7083], ["O", "2a", 0.3791, 0.3839, 0.135], ["N", "2a", 0.0259, 0.3199, 0.881], ["N", "2a", 0.0548, 0.4763, 0.7074], ["N", "2a", 0.0634, 0.0963, 0.2691], ["N", "2a", 0.1908, 0.0892, 0.1251], ["S", "2a", 0.2661, 0.1235, 0.8202]], "relaxed_in": "r²SCAN+rVV10", "starting_structure": "a measured one from the Crystallography Open Database"}, "values": {"r²SCAN_gap_without_the_coupling_eV": 3.48, "r²SCAN_gap_with_the_coupling_eV": 3.48, "valence_top_at": "zone-boundary point k = (0.5, 0.5, −0.5)", "conduction_bottom_at": "zone-boundary point k = (0.5, 0, 0)", "valence_spin_splitting_meV": 0, "conduction_spin_splitting_meV": 0, "conduction_spin_splitting_coefficient_α_eV_Å": "under 0.05"}, "ground_state": {"method": "r²SCAN+rVV10", "program": "dft", "energy_above_hull_meV_per_atom": 245, "magnetic_order": "none"}, "notes_on_the_results": {"notes": ["Without the coupling, neither edge is a threefold level that lies clear of the other bands, so no split-off energy is given.", "Spins at the valence edge: the band's two branches lie within 1 meV of each other. At the zone-boundary point k = (0.5, 0.5, −0.5) the level is fourfold, or nearly, so no one linear coefficient describes it.", "Spins at the conduction edge: the band's two branches lie within 1 meV of each other. Near the zone-boundary point k = (0.5, 0, 0) they have no splitting that is linear in k, or one with a coefficient under 0.05 eV Å."]}, "run_times": {"this_property": ["r²SCAN single point, 2 runs (52 atoms): 10 s (18 k-points) and 20 s (80 k-points) on 16 vCPUs (AMD EPYC).", "r²SCAN single point with band energies, 2 runs (52 atoms, 18 k-points): 25 s (bands at 38 k-points) and 34 s (bands at 74 k-points) on 16 vCPUs (AMD EPYC).", "r²SCAN+SOC single point with band energies (52 atoms, 18 k-points, with a search for the band edges over many further k-points): 2.1 min on 16 vCPUs (AMD EPYC).", "Together these used 57 vCPU-minutes."]}}